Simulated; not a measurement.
{"formula": "BaMo(BO3)2", "space_group": "P-1", "property": "Bader charges", "method": {"name": "r²SCAN+U (U = 2.7 eV on Mo), with Bader's analysis of the density", "program": "our DFT code", "known_error": "In our tests on over 100 crystals, our DFT code's and VASP's mean charges of an element differed by 0.01 e in the median, and by about 0.3 e at most, in perchlorates, where our DFT code's match a calculation with all the electrons."}, "notes": ["Sites are numbered by element in the order of the structure's list, and are given only where an element's atoms differ by 0.05 e or more.", "A Bader charge is not an oxidation state: in a salt it's usually smaller, and in an alloy it also counts how the atoms share the space.", "Our own script averages the atoms' charges, and gives any maximum of the density on a bond between two like atoms of a non-metal or metalloid to those atoms.", "The remaining notes are on the crystal's structure and ground state.", "The gap in r²SCAN+U may be too narrow, but a U on Mo or W can also open a gap in a crystal that is really a metal.", "r²SCAN+U can choose the wrong magnetic order, or give one to a crystal that really has none.", "With a U, an order of the d orbitals can distort a crystal far more than it really does."], "values": {"mean_charges_e": {"Ba": 1.69, "Mo": 2.47, "B": 2.41, "O": -1.5}, "charges_of_unlike_sites_e": {"O1": -1.47, "O2": -1.5, "O3": -1.52}, "mean_basin_volumes_Å3": {"Ba": 24.2, "Mo": 10.6, "B": 1.7, "O": 14.9}}, "structure": {"cell": {"a": 5.026, "b": 5.113, "c": 6.322, "alpha": 91.62, "beta": 111.6, "gamma": 119.34}, "sites": [["Ba", "1a", 0, 0, 0], ["Mo", "1g", 0, 0.5, 0.5], ["B", "2i", 0.462, 0.2264, 0.6999], ["O", "2i", 0.2284, 0.5505, 0.2912], ["O", "2i", 0.2457, 0.3155, 0.7012], ["O", "2i", 0.3977, 0.9395, 0.7209]], "relaxed_in": "r²SCAN+U (U = 2.7 eV on Mo)", "starting_structure": "a calculated one from the Alexandria database"}, "ground_state": {"method": "r²SCAN+U", "program": "our DFT code", "energy_above_hull_meV_per_atom": 29, "magnetic_order": "antiferromagnetic"}, "notes_on_the_results": {"notes": ["The remaining notes are on the crystal's structure and ground state.", "The crystal's relaxation began in space group R-3 with 10 atoms in the primitive cell, and didn't keep that symmetry."]}, "run_times": {"this_property": ["Our DFT code, r²SCAN+U single point with Bader charges (20 atoms, 144 k-points, spin-polarised): 31 s on 16 vCPUs (AMD EPYC)."]}}